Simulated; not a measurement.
{"series": "A radical breaks one of a surface atom's bonds (the etchant: F; the surface: Si(100)-(2×1), with one F on each dimer atom; the site: 1; the atom's end groups at first: F; the atom that the radical attacks: the reacting one; the atom's replaced neighbours: 3 Ge; the kind of bond: one to the solid; the earlier steps' gas: F₂)", "what_changes": "the number of earlier steps on that atom, and where an atom has unlike bonds the one that breaks", "about": "These values are gathered from the members' own records, and the series may have further members that aren't given here. A pair of members is compared in the methods that have both. The methods disagree on it if two put it in opposite orders, each by more than any stated margin, and it's otherwise too close to tell if one is within that margin. Signs are counted likewise. A percentage is null where the mean size is within the margin. Agreement between methods doesn't show that they're right.", "quantities": [{"quantity": "the largest rise on the whole way from the reactants to the products, any desorption included, in eV", "methods_and_checks": [{"for": ["0, (*Ge)₂(*GeF)SiF, bond to *Ge (a back bond)", "0, (*Ge)₂(*GeF)SiF, bond to *GeF (a dimer bond)", "1, (*Ge)₂SiF₂, bond to *Ge (a back bond)"], "about": "Plane-wave PAW DFT on slabs in the DFT code, with no zero-point terms. A learned potential proposed the structures, r²SCAN+rVV10 converged them, and any other method is a single point on those. For five abstractions of H from silanes and germane by H or Br atoms in the gas, whose measured activation energies are 0.03 to 0.22 eV, r²SCAN+rVV10 and HSE06-D3(BJ) gave no barrier, and CCSD(T) on r²SCAN+rVV10's paths was 67% too low, so all missed our mark. The highest step of one atom's removal didn't predict the measured activation energies of eight whole etches of Si and SiO₂, and missed our mark. Three of those, all by halogens or their atoms, had a stage for which no path to a stable product was found, and the other five were off by 0.8 eV on average (about 80%). RPBE has no dispersion term, so can put a state that dispersion binds, as it does a large adsorbed molecule, far too high. The methods' agreement is therefore also counted without it. A value “on a cluster” is a hybrid's on the slab, corrected to the named method on a cluster that is cut from it, and so isn't independent of that hybrid's."}, {"for": ["2, (*Ge)SiF₃, bond to *Ge (a back bond)"], "about": "Plane-wave PAW DFT on slabs in the DFT code, with no zero-point terms. A learned potential proposed the structures, r²SCAN+rVV10 converged them, and any other method is a single point on those. For five abstractions of H from silanes and germane by H or Br atoms in the gas, whose measured activation energies are 0.03 to 0.22 eV, r²SCAN+rVV10 and HSE06-D3(BJ) gave no barrier, and CCSD(T) on r²SCAN+rVV10's paths was 67% too low, so all missed our mark. The highest step of one atom's removal didn't predict the measured activation energies of eight whole etches of Si and SiO₂, and missed our mark. Three of those, all by halogens or their atoms, had a stage for which no path to a stable product was found, and the other five were off by 0.8 eV on average (about 80%). RPBE has no dispersion term, so can put a state that dispersion binds, as it does a large adsorbed molecule, far too high. The methods' agreement is therefore also counted without it."}], "members": [{"member": "0, (*Ge)₂(*GeF)SiF, bond to *Ge (a back bond)", "note": "No saddle was found. Its own record lists a doubt. Its path was found by leading the etchant in along one line, and a free one may react elsewhere first.", "r²SCAN+rVV10": 0.0}, {"member": "0, (*Ge)₂(*GeF)SiF, bond to *GeF (a dimer bond)", "note": "Its radical was led past another atom, on which a free one would probably rest."}, {"member": "1, (*Ge)₂SiF₂, bond to *Ge (a back bond)", "note": "No saddle was found. Its own record lists a doubt. Its path was found by leading the etchant in along one line, and a free one may react elsewhere first.", "r²SCAN+rVV10": 0.0}, {"member": "2, (*Ge)SiF₃, bond to *Ge (a back bond)", "note": "No saddle was found. Its own record lists a doubt. Earlier steps left its group in a pit, and the value includes the relief of any strain there.", "r²SCAN+rVV10": 0.53, "HSE06-D3(BJ)": 0.44, "rev-vdW-DF2": 0.37, "RPBE": 0.0}]}, {"quantity": "the reaction energy, in eV", "methods_and_checks": [{"for": ["0, (*Ge)₂(*GeF)SiF, bond to *Ge (a back bond)", "0, (*Ge)₂(*GeF)SiF, bond to *GeF (a dimer bond)", "1, (*Ge)₂SiF₂, bond to *Ge (a back bond)"], "about": "Plane-wave PAW DFT on slabs in the DFT code, with no zero-point terms. A learned potential proposed the structures, r²SCAN+rVV10 converged them, and any other method is a single point on those. For five abstractions of H from silanes and germane by H or Br atoms in the gas, whose measured activation energies are 0.03 to 0.22 eV, r²SCAN+rVV10 and HSE06-D3(BJ) gave no barrier, and CCSD(T) on r²SCAN+rVV10's paths was 67% too low, so all missed our mark. The highest step of one atom's removal didn't predict the measured activation energies of eight whole etches of Si and SiO₂, and missed our mark. Three of those, all by halogens or their atoms, had a stage for which no path to a stable product was found, and the other five were off by 0.8 eV on average (about 80%). RPBE has no dispersion term, so can put a state that dispersion binds, as it does a large adsorbed molecule, far too high. The methods' agreement is therefore also counted without it. A value “on a cluster” is a hybrid's on the slab, corrected to the named method on a cluster that is cut from it, and so isn't independent of that hybrid's."}, {"for": ["2, (*Ge)SiF₃, bond to *Ge (a back bond)"], "about": "Plane-wave PAW DFT on slabs in the DFT code, with no zero-point terms. A learned potential proposed the structures, r²SCAN+rVV10 converged them, and any other method is a single point on those. For five abstractions of H from silanes and germane by H or Br atoms in the gas, whose measured activation energies are 0.03 to 0.22 eV, r²SCAN+rVV10 and HSE06-D3(BJ) gave no barrier, and CCSD(T) on r²SCAN+rVV10's paths was 67% too low, so all missed our mark. The highest step of one atom's removal didn't predict the measured activation energies of eight whole etches of Si and SiO₂, and missed our mark. Three of those, all by halogens or their atoms, had a stage for which no path to a stable product was found, and the other five were off by 0.8 eV on average (about 80%). RPBE has no dispersion term, so can put a state that dispersion binds, as it does a large adsorbed molecule, far too high. The methods' agreement is therefore also counted without it."}], "members": [{"member": "0, (*Ge)₂(*GeF)SiF, bond to *Ge (a back bond)", "note": "Its own record lists a doubt.", "r²SCAN+rVV10": -3.92, "HSE06-D3(BJ)": -3.63, "rev-vdW-DF2": -4.08, "RPBE": -3.57, "ωB97M-V on a cluster": -3.81}, {"member": "0, (*Ge)₂(*GeF)SiF, bond to *GeF (a dimer bond)", "note": "Its own record lists a doubt.", "r²SCAN+rVV10": -4.44, "HSE06-D3(BJ)": -4.14, "rev-vdW-DF2": -4.54, "RPBE": -3.85, "ωB97M-V on a cluster": -4.36}, {"member": "1, (*Ge)₂SiF₂, bond to *Ge (a back bond)", "note": "Its own record lists a doubt.", "r²SCAN+rVV10": -4.2, "CCSD(T) on a cluster": -4.06, "HSE06-D3(BJ)": -3.93, "rev-vdW-DF2": -4.3, "RPBE": -3.92, "ωB97M-V on a cluster": -4.11}, {"member": "2, (*Ge)SiF₃, bond to *Ge (a back bond)", "note": "Its own record lists a doubt. Earlier steps left its group in a pit, and the value includes the relief of any strain there.", "r²SCAN+rVV10": -4.32, "HSE06-D3(BJ)": -4.24, "rev-vdW-DF2": -4.6, "RPBE": -5.19}], "agreement": {"margin": 0.03, "all methods but RPBE and ωB97M-V on a cluster and CCSD(T) on a cluster": {"on_each_member's_sign": {"agree": 4, "disagree": 0}, "on_each_pair's_order": {"agree": 5, "disagree": 1}}, "all methods": {"on_each_member's_sign": {"agree": 4, "disagree": 0}, "on_each_pair's_order": {"agree": 4, "disagree": 2}}, "HSE06-D3(BJ) against r²SCAN+rVV10": {"on_each_member's_sign": {"agree": 4, "disagree": 0}, "on_each_pair's_order": {"agree": 5, "disagree": 1}, "mean_difference": 0.235, "mean_absolute_difference_as_percent_of_the_mean_size": 5.6, "mean_absolute_difference_in_changes_between_members_as_percent_of_their_mean_size": 40.5}, "rev-vdW-DF2 against r²SCAN+rVV10": {"on_each_member's_sign": {"agree": 4, "disagree": 0}, "on_each_pair's_order": {"agree": 5, "disagree": 1}, "mean_difference": -0.16, "mean_absolute_difference_as_percent_of_the_mean_size": 3.8, "mean_absolute_difference_in_changes_between_members_as_percent_of_their_mean_size": 35.7}, "RPBE against r²SCAN+rVV10": {"on_each_member's_sign": {"agree": 4, "disagree": 0}, "on_each_pair's_order": {"agree": 4, "disagree": 2}, "mean_difference": 0.0875, "mean_absolute_difference_as_percent_of_the_mean_size": 12.4, "mean_absolute_difference_in_changes_between_members_as_percent_of_their_mean_size": 264.9}, "ωB97M-V on a cluster against r²SCAN+rVV10": {"on_each_member's_sign": {"agree": 3, "disagree": 0}, "on_each_pair's_order": {"agree": 3, "disagree": 0}, "mean_difference": 0.0933, "mean_absolute_difference_as_percent_of_the_mean_size": 2.2, "mean_absolute_difference_in_changes_between_members_as_percent_of_their_mean_size": 5.8}}}]}